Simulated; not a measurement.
{"formula": "WO3", "space_group": "P2_12_12_1", "property": "Bader charges", "method": {"name": "r²SCAN, with Bader's analysis of the density", "program": "our DFT code", "known_error": "In our tests on over 100 crystals, our DFT code's and VASP's mean charges of an element differed by 0.01 e in the median, and by about 0.3 e at most, in perchlorates, where our DFT code's match a calculation with all the electrons."}, "notes": ["Sites are numbered by element in the order of the structure's list, and are given only where an element's atoms differ by 0.05 e or more.", "A Bader charge is not an oxidation state: in a salt it's usually smaller, and in an alloy it also counts how the atoms share the space.", "Our own script averages the atoms' charges, and gives any maximum of the density on a bond between two like atoms of a non-metal or metalloid to those atoms.", "The values leave out spin–orbit coupling.", "The remaining notes are on the crystal's structure and ground state.", "The gap in r²SCAN is typically 20 to 30% too narrow, by our tests."], "structure": {"cell": {"a": 5.196, "b": 5.287, "c": 7.736}, "sites": [["W", "4a", 0.2348, 0.0028, 0.0361], ["O", "4a", 0.0364, 0.2873, 0.0329], ["O", "4a", 0.0306, 0.2789, 0.467], ["O", "4a", 0.1845, 0.0078, 0.7559]], "relaxed_in": "r²SCAN", "starting_structure": "a calculated one from the Alexandria database"}, "values": {"mean_charges_e": {"W": 3.18, "O": -1.06}, "charges_of_unlike_sites_e": {"O1": -1.09, "O2": -1.08, "O3": -1.02}, "mean_basin_volumes_Å3": {"W": 9.0, "O": 14.5}}, "ground_state": {"method": "r²SCAN", "program": "our DFT code", "energy_above_hull_meV_per_atom": 0, "magnetic_order": "none"}, "run_times": {"this_property": ["Our DFT code, r²SCAN single point with Bader charges (16 atoms, 200 k-points): 29 s on 4 vCPUs (AMD EPYC)."]}}